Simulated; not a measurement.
{"formula": "BaCu3In3", "space_group": "Pmmn", "property": "electric field gradients and quadrupole couplings", "method": {"name": "r²SCAN", "program": "dft", "known_error": "In our tests on 74 crystals, 83 quadrupole couplings of various elements lay typically 10% from the measured ones, and within 25% four times in five, though small ones can be far off."}, "notes": ["The gradients are for atoms at rest. Vzz is the tensor's principal value of largest size. A coupling is the size of eQVzz/h, for the isotope's tabulated quadrupole moment Q (Stone, IAEA, INDC(NDS)-0833, 2021). A site's number counts its element's sites in the structure's order.", "Spin–orbit coupling is left out, which can move the gradients at and beside In. In our tests it moved some heavy elements' by next to nothing, and Bi's in Bi₂Se₃ by over half.", "At Ba, In1 and In2, a coarser mesh of k-points may change the gradient by up to a quarter, or by 0.04 × 10²¹ V/m² where it is small."], "structure": {"origin_choice": 2, "cell": {"a": 4.418, "b": 7.678, "c": 8.78}, "sites": [["Ba", "2a", 0.25, 0.25, 0.2297], ["Cu", "2b", 0.25, 0.75, 0.4494], ["Cu", "4e", 0.25, 0.0271, 0.9277], ["In", "2b", 0.25, 0.75, 0.1302], ["In", "4e", 0.25, 0.0572, 0.6194]], "relaxed_in": "r²SCAN", "starting_structure": "a guess, made by putting other elements into a structure that a learned potential had relaxed, and scaling its cell"}, "values": {"sites": {"Ba": {"Vzz_1e21_V_per_m2": -1.01, "asymmetry": 0.09, "isotope": "137Ba", "quadrupole_coupling_size_MHz": 5.77, "highest_NQR_line_MHz": 2.89}, "Cu1": {"Vzz_1e21_V_per_m2": -1.06, "asymmetry": 0.32, "Vzz_axis": "along a", "isotope": "63Cu", "quadrupole_coupling_size_MHz": 5.63, "highest_NQR_line_MHz": 2.86}, "Cu2": {"Vzz_1e21_V_per_m2": 4.74, "asymmetry": 0.04, "Vzz_axis": "at 86° to its shortest bond (to Cu)", "isotope": "63Cu", "quadrupole_coupling_size_MHz": 25.2, "highest_NQR_line_MHz": 12.6}, "In1": {"Vzz_1e21_V_per_m2": -4.8, "asymmetry": 0.72, "isotope": "115In", "quadrupole_coupling_size_MHz": 89.6, "highest_NQR_line_MHz": 14.3}, "In2": {"Vzz_1e21_V_per_m2": -8.11, "asymmetry": 0.16, "isotope": "115In", "quadrupole_coupling_size_MHz": 151, "highest_NQR_line_MHz": 25.2}}}, "ground_state": {"method": "r²SCAN", "program": "dft", "energy_above_hull_meV_per_atom": 114, "magnetic_order": "none"}, "notes_on_the_results": {"notes": ["By Löwdin's projections, Cu1's d orbitals hold 9.74 electrons, and dxy + dx²−y² − (dxz + dyz)/2 − dz² is +0.02, with z along the axis of Vzz; Cu2's d orbitals hold 9.78 electrons, and dxy + dx²−y² − (dxz + dyz)/2 − dz² is −0.02, with z along the axis of Vzz. These counts move charge from anions to cations, so they compare only between sites with like neighbours, and to about 0.03 electron. A positive imbalance makes Vzz more positive, but uneven p orbitals, which aren't counted, often outweigh it."]}, "run_times": {"this_property": ["r²SCAN single point with electric field gradients, 2 runs (14 atoms): 10 s (320 k-points) and 14 s (600 k-points) on 16 vCPUs (AMD EPYC).", "r²SCAN single point (14 atoms, 320 k-points): 15 s on 16 vCPUs (AMD EPYC).", "Together these used 10 vCPU-minutes."]}}